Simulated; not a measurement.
{"material": "amorphous Si₈₂Al₁₀Ba₈ oxynitride with 69% N", "nominal_atomic_percent": {"Al": 4.18, "Ba": 3.35, "N": 40.13, "O": 18.03, "Si": 34.3}, "how_its_cells_were_made": "The learned potential PET-MAD-S 1.6 cooled 6 melts of about 100 atoms (starting temperature 3700 to 4200 K) at 80 to 93 K/ps, with its pressure corrected to DFT's, to 45% of their starting temperature, and then to 300 K in a few ps. VASP, in r²SCAN+rVV10 without spin, then relaxed each glass's atoms and volume at 0 K. Springs kept the hot anions from pairing. So fast a quench leaves more disorder than a real glass has, and the composition may really crystallise or unmix.", "cell": "Number 1 of 6. One cell's values scatter about the glass's.", "atoms_in_the_cell": {"Al": 4, "Ba": 4, "N": 40, "O": 18, "Si": 34}, "structure": {"method": "A learned potential's quench, last relaxed in r²SCAN+rVV10 by our DFT code.", "cubic_cell_side_angstrom": 10.739, "positions_angstrom": {"Al": [[4.4, 6.34, 4.18], [6.39, 5.32, 5.82], [7.41, 5.71, 3.3], [7.94, 0.05, 8.44]], "Ba": [[3.38, 1.06, 1.81], [4.34, 9.6, 8.7], [1.54, 7.39, 2.24], [0.5, 7.71, 8.55]], "N": [[7.2, 2.22, 0.24], [10.22, 1.25, 4.96], [8.41, 9.81, 1.46], [6.69, 10.33, 9.79], [5.1, 2.55, 5.94], [1.04, 3.61, 4.42], [9.24, 3.59, 9.02], [10.52, 5.75, 5.61], [7.42, 1.66, 5.34], [0.01, 0.39, 0.97], [8.08, 7.3, 2.44], [1.03, 4.73, 9.2], [3.52, 9.34, 6.07], [2.81, 4.3, 1.88], [1.03, 1.98, 9.67], [2.22, 5.81, 6.88], [3.56, 3.14, 4.19], [2.59, 5.8, 4.23], [4.41, 6.67, 2.21], [10.68, 9.39, 3.26], [8.73, 10.47, 6.87], [7.75, 6.15, 5.04], [9.21, 0.84, 9.5], [7.15, 4.07, 6.96], [6.13, 2.11, 3.05], [7.11, 5.21, 9.48], [7.83, 4.34, 2.05], [8.59, 6.38, 7.76], [8.86, 1.9, 2.7], [6.93, 1.76, 8.41], [5.71, 4.88, 4.07], [2.47, 3.01, 7.27], [2.32, 1.17, 5.24], [6.11, 9.06, 1.66], [7.58, 10.0, 4.07], [0.66, 9.9, 6.13], [10.29, 3.28, 0.81], [9.28, 8.29, 5.56], [8.01, 7.93, 10.32], [6.35, 9.15, 6.36]], "O": [[5.83, 7.19, 8.99], [9.57, 5.89, 0.55], [10.25, 5.15, 2.91], [4.42, 5.11, 8.22], [3.26, 7.45, 8.47], [4.94, 8.17, 4.02], [0.16, 1.52, 7.36], [0.74, 9.95, 9.39], [4.67, 5.15, 10.72], [1.22, 7.77, 4.94], [0.96, 1.73, 2.8], [9.05, 3.65, 4.76], [4.81, 6.39, 6.08], [3.39, 9.18, 1.92], [2.52, 0.43, 7.71], [10.34, 8.29, 0.85], [5.09, 0.02, 4.4], [4.56, 1.27, 10.27]], "Si": [[9.01, 6.66, 5.97], [0.05, 0.5, 10.0], [1.6, 1.72, 8.08], [7.9, 9.42, 5.75], [2.3, 10.44, 6.18], [10.1, 9.74, 1.75], [7.56, 8.96, 2.69], [0.11, 3.47, 9.85], [10.34, 4.53, 4.44], [8.32, 2.26, 9.6], [4.7, 8.36, 2.29], [5.0, 9.35, 5.34], [3.76, 6.41, 7.38], [9.44, 4.61, 1.55], [5.27, 3.22, 4.2], [10.24, 0.38, 6.44], [6.11, 1.24, 10.0], [5.46, 5.58, 9.39], [8.85, 2.07, 4.45], [3.37, 2.46, 5.79], [0.97, 1.87, 4.43], [2.45, 4.23, 3.56], [3.97, 5.31, 1.39], [1.45, 6.24, 5.42], [7.49, 6.88, 9.08], [6.55, 0.69, 4.16], [7.43, 2.67, 1.94], [0.02, 8.9, 4.85], [1.94, 4.49, 7.88], [8.15, 4.67, 8.21], [6.65, 2.46, 6.75], [10.37, 1.83, 1.81], [7.22, 9.35, 0.3], [8.95, 7.36, 0.94]]}}, "density": {"method": "The volume that VASP's r²SCAN+rVV10 gave after the learned potential's quench.", "known_error": "It was 4% from the measured density (root mean square) in 45 oxide glasses and dense films.", "g_per_cm3": 3.3}, "thermal_conductivity": {"method": "Calculated by the harmonic theory of Allen and Feldman, in r²SCAN+rVV10 without spin, by our plane-wave PAW DFT code. That relaxed the cell's atoms again at its volume, to 0.003 eV/Å, and found its force constants by perturbation theory, at 500 eV and Γ. They were interpolated to 4×4×4 wavevectors, with the long-ranged forces of the Born charges. A mode's diffusivity sums its couplings to the others by the heat flux, and we gave that sum's delta function a Gaussian's standard deviation of 1.7 meV, which is four spacings of the lower half of the modes. The modes have Bose–Einstein statistics, and the structure is frozen at every temperature. Anharmonicity, the long free paths of sound waves, any electrons' heat and a film's interfaces are left out.", "known_error": "It usually reads low, and it failed its check on films. For about 55 bulk oxide glasses at room temperature, it gave a median 0.8 of the measured value, and 0.65 to 1.1 for eight in ten. About a quarter of those were measured as diffusivities, which we multiplied by our own heat capacities. For 19 oxide and nitride films the median was 0.8 too, but that range was 0.5 to 1.6, and it predicted the changes between one laboratory's films no better than assuming none. In–Zn and In–Ga–Zn oxides read 0.45 to 0.75, and no oxide of Hf or Zr could be checked. Other temperatures are nearly unchecked, and the cold values can be much lower still, as Si₃N₄'s was at 100 K.", "at_300_k_w_per_m_k": 0.941, "along_x_y_and_z_at_300_k_w_per_m_k": [0.929, 0.928, 0.967], "by_temperature_w_per_m_k": {"100 K": 0.355, "150 K": 0.563, "200 K": 0.725, "250 K": 0.848, "300 K": 0.941, "400 K": 1.07, "500 K": 1.15, "600 K": 1.2}}, "dielectric_response": {"method": "Perturbation theory in r²SCAN+rVV10 by our DFT code, on a shifted 2×2×2 mesh, with the ions' part from the harmonic modes at Γ. One soft mode can dominate that part in a cell.", "known_error": "These weren't themselves checked against measurements. In 356 oxide cells both constants were a median 2% above those of a method in VASP, whose static constant erred by about 25% against measured oxides. That one was 1.6 to 1.8 times too high for five of nine films with much La or Zr, and only 0.4 to 0.6 of the four highest measured constants, those of Nb₂O₅, SrTa₂O₆, LaLuO₃ and a bismuth borate.", "electronic_dielectric_constant": 3.6, "static_dielectric_constant": 8.56, "mean_born_charges_e": {"Al": 2.71, "Ba": 2.78, "N": -2.34, "O": -1.98, "Si": 3.16}}, "run_times": ["r²SCAN+rVV10 relaxation, perturbation theory with a field and Allen–Feldman sums in our DFT code (100 atoms): 417 s on 16 vCPUs (AMD EPYC)."]}